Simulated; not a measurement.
{"formula": "Cs3(SeO4)2", "space_group": "C2", "property": "effective masses", "method": {"name": "r²SCAN without spin–orbit coupling or phonons, as the bare bands' conductivity masses, averaged over each edge's carriers at 300 K", "program": "The DFT code and BoltzTraP2 26.3.1"}, "notes": ["A carrier's mass is the harmonic mean over directions.", "The distance to the next band is the least at one k-point, among the states within 0.1 eV of the edge.", "A density-of-states mass is that of one band with both spins which would hold as many carriers.", "The moments are held in their order, which a real crystal may have lost at 300 K. Another order, even of nearly the same energy, can halve or double a heavy mass.", "Values are capped at 50 mₑ. A heavier mass is only rough, and the interpolation's noise can make it far too light.", "Coordinates of k are in the reciprocal axes of the conventional cell.", "The remaining notes are on the crystal's structure and ground state.", "Where the moments lie on non-metals, the gap in r²SCAN can be far narrower than a hybrid functional's.", "r²SCAN can choose the wrong magnetic order, or give one to a crystal that really has none."], "caution": "Some of these results are doubtful; see the notes after them.", "values": {"electron_mass_mₑ": "over 50", "electron_masses_by_direction_mₑ": {"along b": "over 50", "at 3° from the normal to the ab plane": "over 50", "at 3° from a": "over 50"}, "electron_density_of_states_mass_mₑ": 19, "effective_density_of_conduction_states_at_300_K_per_cm3": 2.1e+21, "conduction_bottom_at": "zone-boundary point k = (1, 0, −0.5)", "distance_to_the_next_conduction_band_of_its_spin_eV": 3.68, "distance_to_the_conduction_bottom_of_the_other_spin_eV": 3.62, "hole_mass_mₑ": 20, "hole_masses_by_direction_mₑ": {"at 4° from [10−1]": 10, "at 15° from [101]": 22, "along b": "over 50"}, "hole_density_of_states_mass_mₑ": 10, "effective_density_of_valence_states_at_300_K_per_cm3": 8.4e+20, "valence_top_at": "zone-boundary point k = (0, 0, 0.5)", "distance_to_the_next_valence_band_of_its_spin_eV": 0.01, "distance_to_the_valence_top_of_the_other_spin_eV": 0.08}, "structure": {"cell": {"a": 11.212, "b": 6.464, "c": 8.25, "beta": 114.78}, "sites": [["Cs", "2a", 0, 0, 0], ["Cs", "4c", 0.2188, 0.9872, 0.6299], ["Se", "4c", 0.0986, 0.4901, 0.7576], ["O", "4c", 0.0102, 0.7013, 0.7105], ["O", "4c", -0.0022, 0.2886, 0.3584], ["O", "4c", 0.146, 0.4173, 0.9654], ["O", "4c", 0.2224, 0.5076, 0.7023]], "relaxed_in": "r²SCAN", "starting_structure": "a calculated one from the Materials Project"}, "ground_state": {"method": "r²SCAN", "program": "dft", "energy_above_hull_meV_per_atom": 72, "magnetic_order": "ferromagnetic", "kind_of_order_is_decided_in_this_method": false}, "notes_on_the_results": {"notes": ["Electrons, whose edge lies at the zone-boundary point k = (1, 0, −0.5): 190 mₑ along b, 240 at 3° from the normal to the ab plane and 290 at 3° from a, with a harmonic mean of 240. Their density-of-states mass, that of one band with both spins which would hold as many carriers as all their valleys do, is 19.2 mₑ. At the edge's own wavevector, the next band of its spin lies 4.65 eV higher. Among the states within 0.1 eV of the edge, that vertical distance falls to about 3.68 eV. The other spin's edge lies about 3.62 eV higher.", "Holes, whose edge lies at the zone-boundary point k = (0, 0, 0.5): 10.1 mₑ at 4° from [10−1], 22.4 at 15° from [101] and 97 along b, with a harmonic mean of 19.5. Their density-of-states mass, that of one band with both spins which would hold as many carriers as all their valleys do, is 10.4 mₑ. At the edge's own wavevector, the next band of its spin lies 0.09 eV lower. Among the states within 0.1 eV of the edge, that vertical distance falls to about 0.01 eV. The other spin's edge lies about 0.08 eV lower.", "HSE06 puts the valence top at zone-boundary point k = (1, 0, −0.5), so the holes' masses may differ from these.", "The gap of these bands, 1.14 eV, is well under HSE06's, 2.16, so their edges may be other states than the real ones, or have other shapes.", "The remaining notes are on the crystal's structure and ground state.", "The crystal's relaxation moved far from the starting structure.", "Another structure of this formula, one from the Materials Project in space group C2/m, lies 7 meV per atom below the crystal.", "The magnetic order is undecided, since the lowest states are too close to rank with confidence."], "on_the_method": {"known_error": "We have no test on magnets or on bands as narrow as its electrons' and holes', whose masses depend strongly on the functional, and whose real carriers often hop as small polarons."}}, "run_times": {"this_property": ["r²SCAN single point with band energies, 5 runs (13 atoms, 180 k-points, spin-polarised): from 28 s (bands at 1 k-point) to 69 s (bands at 320 k-points) on 16 vCPUs (Intel Xeon), summing to 4.0 min.", "BoltzTraP2, band interpolation and Boltzmann transport (13 atoms, 11 bands, 259 irreducible k-points): 9 s on 4 vCPUs (AMD EPYC).", "Together these used 64 vCPU-minutes."]}}